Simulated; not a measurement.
{"formula": "CaLaIr4", "space_group": "F-43m", "property": "relaxed structure and formation energy", "method": {"name": "r²SCAN", "program": "dft", "known_error": "On alloys and other crystals with few anions or none in our tests, it missed measured formation enthalpies by 0.05 eV per atom and volumes by 1.5% on average. Its competing phases and elements may have used any of our builds. Put on one zero, their energies agreed within 0.13 meV per atom in nine of ten, but about one magnetic run in fifty ended in another state."}, "notes": ["A learned potential took the relaxation's first steps, and DFT finished it. No distortion of lower symmetry was looked for, except any that an order of spins or orbitals brings, so the crystal may be unstable against one.", "The values with spin–orbit coupling rest on a further run, with no atom moved. All the others leave it out.", "The hull is built from a list of measured and predicted phases of these elements, in the same method. Most of those were relaxed by a learned potential and then loosely by DFT, which in a few left the potential's cell as it was.", "In our tests the cohesive energies of 22 transition metals missed by 0.4 eV per atom on average, and a compound carries its elements' errors in proportion.", "The states at the Fermi level are averaged over about 0.1 eV.", "The formation energy is relative to fcc Ca, double hcp La and fcc Ir.", "Our list of phases has no other structure of this formula, so none was compared."], "structure": {"cell": {"a": 7.628}, "sites": [["Ca", "4a", 0, 0, 0], ["La", "4c", 0.25, 0.25, 0.25], ["Ir", "16e", 0.6253, 0.6253, 0.6253]], "relaxed_in": "r²SCAN", "before_relaxation": {"source": "a calculated one from the Alexandria database", "space_group": "F-43m", "cell": {"a": 7.676}, "sites": [["Ca", "4a", 0, 0, 0], ["La", "4c", 0.25, 0.25, 0.25], ["Ir", "16e", 0.6253, 0.6253, 0.6253]]}}, "values": {"formation_energy_eV_per_atom": -0.655, "energy_above_hull_meV_per_atom": 8, "cohesive_energy_eV_per_atom": 6.41, "band_gap_eV": 0.0, "states_at_fermi_level_per_eV_per_atom": 1.06, "unenhanced_sommerfeld_coefficient_mJ_per_K2_per_mol_of_atoms": 2.5, "density_g_per_cm3": 14.19, "volume_Å3_per_atom": 18.49, "magnetic_order": "none", "formation_energy_with_spin_orbit_eV_per_atom": -0.659, "band_gap_with_spin_orbit_eV": 0.0, "states_at_fermi_level_with_spin_orbit_per_eV_per_atom": 0.95, "dimensions_of_bonding": 3, "is_polar": false, "nearest_neighbours_Å": {"Ir–Ir": 2.69, "Ca–Ir": 3.16, "La–Ir": 3.16}, "neighbours": {"Ca": "12 Ir at 3.16 Å and 4 La at 3.30 Å", "La": "12 Ir at 3.16 Å and 4 Ca at 3.30 Å", "Ir": "6 Ir (3 at 2.69 and 3 at 2.70 Å), 3 Ca at 3.16 Å and 3 La at 3.16 Å [icosahedron]"}, "lowest_mixture_of_other_formulas": [{"formula": "CaIr2", "space_group": "P6_3/mmc", "share_of_atoms": 0.5, "formation_energy_eV_per_atom": -0.545, "structure_is_by_analogy": true}, {"formula": "LaIr2", "space_group": "Fd-3m", "share_of_atoms": 0.5, "formation_energy_eV_per_atom": -0.781, "structure_is_from": "the Materials Project"}], "energy_above_that_mixture_meV_per_atom": 8}, "notes_on_the_results": {"notes": ["The relaxed crystal is itself among the listed phases, one from Alexandria.", "No lower state came from starting with parallel or opposed spins. The relaxation ended with a net 0.13 μB in its cell of 6 atoms, which counts as only a trace, so the final run had no spin."]}, "run_times": {"relaxation_and_ground_state": ["The learned potential PET-MAD, first guess at the structure, which DFT may not use (6 atoms): 15 s on 4 vCPUs (AMD EPYC).", "r²SCAN single point, 15 runs: from 6 s (6 atoms, 7×7×7 k-mesh, light settings) to 27 s (12 atoms, 216 k-points, spin-polarised, light settings) on 4 vCPUs (AMD EPYC), summing to 3.5 min.", "r²SCAN single point, 3 runs (12 atoms, spin-polarised, light settings): from 11 s (256 k-points) to 16 s (216 k-points) on 16 vCPUs (AMD EPYC), summing to 41 s.", "r²SCAN relaxation, 2 runs (6 atoms, 7×7×7 k-mesh, spin-polarised, 4 steps): 17 to 21 s each on 4 vCPUs (AMD EPYC).", "r²SCAN single point with band energies (6 atoms, 432 k-points, bands at 72 k-points): 12 s on 4 vCPUs (AMD EPYC).", "r²SCAN single point with density of states (6 atoms, 6×6×6 k-mesh, 12×12×12 k-mesh for the density of states): 12 s on 4 vCPUs (AMD EPYC).", "r²SCAN+SOC single point with density of states (6 atoms, 6×6×6 k-mesh, 12×12×12 k-mesh for the density of states): 12 s on 16 vCPUs (AMD EPYC).", "Together these used 33 vCPU-minutes."]}}